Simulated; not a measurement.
{"material": "amorphous SiO₂/largely crystalline HfO₂ with an oxide layer of 50% Na and 50% Ti", "family": "dipole layers between amorphous silica and largely crystalline hafnia", "design": {"dopant": "Ti", "codopant": "Na", "share": 50}, "added_cations_1e14_per_cm2": {"Na": 3.63, "Ti": 3.63}, "method": "Learned potentials made this structure. NEP89 quenched the two films, and PET-MAD relaxed them, and then, with every mass set to 25 u, melted the middle of the stack at 5000 K, held it at 3200 K for 4.5 ps, cooled it to 1400 K in 9 ps and then to 100 K, and relaxed it. r²SCAN at 500 eV (PAW, Γ point, dipole correction) then relaxed it for up to 12 steps, towards 0.12 eV/Å. Atoms tagged 0 stayed where the potentials put them, and those tagged 2 moved as one body. The undoped stacks' and crystalline oxides' values were calculated beforehand in the DFT code, with the same PAW files. A threshold shift is the vacuum step of a blank, which is the same stack with a layer of HfO₂, less this stack's.", "check_against_measurements": "This method missed its check: for six elements, differences between mean shifts were 0.32 V off, where 0.25 was allowed and predicting no change gives 0.44. That supports a large change's direction, and not its size. The other quantities are unchecked. No measured shift was compared for Na. Measured with Ti alone, in other stacks: about +0.25 V for 1 nm of its oxide (Maeng et al., Applied Physics Letters 96, 082905, 2010).", "limits": "There is no silicon channel, gate metal or fixed charge, and the layer was put at the interface by hand. The potentials have no explicit long-range electrostatics. PET-MAD's energies favour large dipoles more than r²SCAN's do, so it probably exaggerates differences between layers. The slab's free faces can set its gap. The melt's height is fixed by an assumed volume for each oxide, which the added thickness mostly repeats.", "note": "This is one small glass. Its step scatters from glass to glass by 0.6 to 1.2 V, depending on the layer, so only the mean of many is a prediction. A state's shares are as the DFT code divides it among the atoms, and another division would give other shares.", "zero_of_the_shifts": "The blank only adds HfO₂ to HfO₂, which should shift nothing, yet its vacuum step lies 0.26 ± 0.05 V from that of the stack with no layer, for an unknown cause. So the zero of these shifts is unsure by about that much, and those from the blank were mostly more negative than the measured ones.", "threshold_shift_of_all_cells_V": {"mean": -0.97, "standard_error": 0.075, "cells": 127, "mean_from_the_stack_with_no_layer": -0.704}, "r2SCAN": {"vacuum_step_hafnia_less_silica_eV": -0.584, "slab_gap_eV": 2.758, "highest_filled_state_shares": {"O": 0.94, "Si": 0.0, "Hf": 0.05, "Na": 0.0, "Ti": 0.0}, "lowest_empty_state_shares": {"O": 0.21, "Si": 0.01, "Hf": 0.03, "Na": 0.0, "Ti": 0.75}, "threshold_shift_V": -1.06, "largest_force_left_eV_per_angstrom": 0.066, "dopants": {"Na": {"effective_coordination_number": 4.51, "oxygen_bond_angstrom": 2.374, "share_of_its_oxygens_on_Si": 0.63, "share_of_its_oxygens_on_Hf": 0.53}, "Ti": {"effective_coordination_number": 4.2, "oxygen_bond_angstrom": 1.86, "share_of_its_oxygens_on_Si": 0.4, "share_of_its_oxygens_on_Hf": 0.53}}, "Si_O_Si_bridges": 41, "oxygens_on_one_Si": 14, "O_O_bonds": 0}, "structure_from_the_learned_potentials": {"cell_angstrom": [10.5, 10.5, 28.0], "elements": "O O O O O O Si Si Si O O O Si O Si Si Si Si O O O O O Si O O O Si O O Si O O O Si O O O Si O O Si O O O O O Si Si O Si O O O O O Si O O Si O Si O Si Si Si O O Si O O O O Hf Hf O Hf Hf O O Hf O O O Hf O O O O O O O Hf O Hf O O O O O Hf Hf O O O Hf Hf Hf O Hf O Hf O O O Hf O Hf O O O O O Hf O O O O O Hf O O Hf O Hf O O O Hf O O Hf Hf O Na O Ti O Na O O O O Ti O Ti Na Na Ti O O O", "tags": "110011000000110100011000011101011011011011000001000010111000010101010111122221121222212121222121212221222112111121121212212111122212111111112212111111111111111111", "positions_angstrom": [[1.188, 5.77, 11.096], [3.745, 5.262, 10.435], [2.245, 6.961, 5.857], [9.739, 0.756, 5.07], [0.642, 1.344, 10.776], [7.678, 0.432, 13.558], [4.377, 3.445, 6.638], [8.325, 4.834, 6.419], [2.793, 5.748, 6.786], [3.972, 4.904, 6.006], [1.731, 2.239, 8.709], [9.006, 8.667, 5.398], [5.283, 0.518, 11.441], [1.401, 0.514, 15.167], [6.05, 4.673, 8.647], [8.722, 1.168, 12.552], [5.438, 9.182, 6.475], [8.047, 7.608, 6.195], [8.058, 1.578, 6.841], [2.243, 3.334, 11.179], [4.162, 7.782, 10.483], [2.16, 9.079, 7.608], [0.265, 2.458, 6.647], [9.608, 6.411, 8.43], [4.755, 3.789, 8.199], [6.732, 3.8, 9.862], [0.5, 6.162, 15.309], [0.278, 10.356, 11.126], [3.973, 8.956, 5.8], [9.466, 5.09, 12.346], [6.451, 1.424, 6.719], [8.078, 2.362, 11.676], [2.922, 5.319, 12.942], [10.213, 9.863, 7.278], [10.189, 5.142, 10.937], [10.412, 3.746, 10.113], [1.187, 9.284, 5.2], [5.724, 6.159, 9.133], [6.232, 3.62, 16.075], [9.506, 5.06, 7.532], [9.338, 6.137, 9.981], [2.537, 4.912, 11.418], [5.422, 9.258, 8.118], [1.712, 4.614, 7.257], [3.032, 2.526, 6.525], [6.487, 8.022, 6.068], [5.645, 2.652, 6.007], [4.182, 6.573, 9.505], [9.346, 2.083, 5.981], [3.34, 6.514, 8.098], [2.411, 8.58, 6.072], [6.914, 4.845, 7.266], [4.812, 10.064, 12.66], [8.411, 7.38, 7.804], [0.604, 9.423, 9.82], [9.233, 10.381, 11.606], [1.157, 2.7, 10.16], [0.404, 7.352, 8.201], [8.251, 6.157, 5.482], [1.647, 2.975, 7.28], [6.047, 0.08, 5.915], [1.232, 9.806, 14.07], [5.942, 1.275, 8.252], [6.71, 3.215, 11.386], [10.173, 9.781, 5.657], [5.519, 10.497, 9.148], [8.738, 3.546, 5.497], [4.226, 0.388, 10.131], [0.667, 8.96, 8.222], [6.491, 10.367, 10.491], [1.227, 9.955, 12.392], [6.276, 2.31, 15.116], [7.114, 0.612, 17.328], [2.021, 4.35, 21.397], [9.018, 4.344, 21.403], [0.269, 0.209, 21.106], [0.275, 6.934, 22.498], [9.213, 0.099, 17.615], [2.814, 5.506, 15.998], [7.272, 5.459, 21.118], [0.304, 8.158, 18.824], [7.272, 0.21, 21.112], [5.524, 5.79, 22.93], [0.254, 2.93, 20.914], [3.771, 1.681, 22.498], [8.212, 9.102, 16.442], [2.019, 0.541, 22.915], [4.328, 6.377, 18.088], [5.518, 2.978, 22.883], [0.534, 1.074, 17.918], [2.03, 8.234, 22.862], [3.788, 8.183, 20.91], [0.266, 1.682, 22.497], [8.952, 3.759, 14.787], [3.779, 6.936, 22.498], [10.412, 8.906, 14.323], [9.025, 8.231, 22.875], [6.628, 4.492, 12.391], [2.025, 5.794, 22.921], [2.013, 2.98, 22.864], [5.525, 9.595, 21.394], [1.167, 5.443, 17.338], [9.021, 0.536, 22.923], [3.774, 0.21, 21.104], [5.529, 8.232, 22.873], [7.115, 2.598, 18.893], [6.083, 9.275, 17.269], [5.524, 4.345, 21.406], [9.99, 6.704, 17.601], [4.015, 3.098, 18.655], [1.923, 4.026, 19.025], [4.897, 6.138, 16.212], [5.516, 0.535, 22.921], [3.817, 9.156, 17.049], [0.209, 3.716, 16.979], [7.268, 1.682, 22.505], [5.361, 1.708, 18.916], [9.02, 9.595, 21.396], [10.002, 1.718, 13.367], [9.028, 5.788, 22.927], [3.779, 2.931, 20.917], [4.849, 7.406, 14.446], [3.776, 5.458, 21.113], [9.588, 7.753, 15.756], [7.384, 3.537, 17.165], [5.661, 4.2, 19.346], [6.319, 7.362, 16.878], [9.012, 2.979, 22.881], [7.267, 2.928, 20.92], [2.023, 9.6, 21.39], [0.324, 9.155, 17.033], [0.271, 5.456, 21.112], [2.122, 0.113, 17.119], [9.164, 9.324, 19.216], [0.002, 2.88, 18.817], [9.012, 4.129, 19.333], [4.808, 3.97, 16.801], [6.355, 4.983, 15.159], [3.647, 8.043, 18.818], [5.434, 9.088, 19.156], [0.269, 8.181, 20.912], [7.277, 6.936, 22.505], [8.034, 5.112, 13.746], [7.278, 8.18, 20.915], [8.39, 8.733, 12.945], [9.071, 1.254, 15.826], [4.471, 9.13, 14.272], [8.347, 6.948, 14.372], [2.863, 9.297, 10.95], [8.875, 1.577, 18.985], [1.853, 6.839, 18.68], [5.535, 2.099, 11.723], [2.656, 9.024, 14.279], [1.83, 5.2, 14.466], [2.011, 9.425, 19.13], [7.244, 0.822, 15.366], [7.009, 6.228, 18.931], [4.974, 6.302, 12.308], [10.235, 2.573, 15.002], [3.105, 1.694, 17.515], [1.289, 3.545, 14.49], [5.728, 10.034, 15.334]]}, "structure_after_r2SCAN": {"cell_angstrom": [10.5, 10.5, 28.0], "elements": "O O O O O O Si Si Si O O O Si O Si Si Si Si O O O O O Si O O O Si O O Si O O O Si O O O Si O O Si O O O O O Si Si O Si O O O O O Si O O Si O Si O Si Si Si O O Si O O O O Hf Hf O Hf Hf O O Hf O O O Hf O O O O O O O Hf O Hf O O O O O Hf Hf O O O Hf Hf Hf O Hf O Hf O O O Hf O Hf O O O O O Hf O O O O O Hf O O Hf O Hf O O O Hf O O Hf Hf O Na O Ti O Na O O O O Ti O Ti Na Na Ti O O O", "tags": "110011000000110100011000011101011011011011000001000010111000010101010111122221121222212121222121212221222112111121121212212111122212111111112212111111111111111111", "positions_angstrom": [[1.15, 5.703, 11.21], [3.662, 5.195, 10.36], [2.245, 6.961, 5.857], [9.739, 0.756, 5.07], [0.438, 1.357, 10.665], [7.521, 0.314, 13.404], [4.377, 3.445, 6.638], [8.325, 4.834, 6.419], [2.793, 5.748, 6.786], [3.972, 4.904, 6.006], [1.731, 2.239, 8.709], [9.006, 8.667, 5.398], [5.124, 0.482, 11.438], [1.265, 0.397, 15.019], [6.05, 4.673, 8.647], [8.598, 1.073, 12.454], [5.438, 9.182, 6.475], [8.047, 7.608, 6.195], [8.058, 1.578, 6.841], [2.18, 3.255, 11.178], [4.125, 7.722, 10.516], [2.16, 9.079, 7.608], [0.265, 2.458, 6.647], [9.608, 6.411, 8.43], [4.755, 3.789, 8.199], [6.732, 3.752, 9.808], [0.317, 6.078, 15.107], [0.172, 10.359, 11.051], [3.973, 8.956, 5.8], [9.357, 4.968, 12.277], [6.451, 1.424, 6.719], [7.964, 2.289, 11.601], [2.981, 5.199, 12.909], [10.213, 9.863, 7.278], [10.154, 5.111, 10.924], [10.406, 3.782, 10.015], [1.187, 9.284, 5.2], [5.707, 6.141, 9.165], [6.04, 3.476, 15.883], [9.506, 5.06, 7.532], [9.354, 6.167, 9.986], [2.519, 4.825, 11.408], [5.422, 9.258, 8.118], [1.712, 4.614, 7.257], [3.032, 2.526, 6.525], [6.487, 8.022, 6.068], [5.645, 2.652, 6.007], [4.155, 6.534, 9.514], [9.346, 2.083, 5.981], [3.34, 6.514, 8.098], [2.411, 8.58, 6.072], [6.914, 4.845, 7.266], [4.572, 10.059, 12.643], [8.411, 7.38, 7.804], [0.589, 9.409, 9.791], [9.117, 10.311, 11.481], [1.093, 2.68, 10.13], [0.404, 7.352, 8.201], [8.251, 6.157, 5.482], [1.647, 2.975, 7.28], [6.047, 0.08, 5.915], [1.062, 9.706, 13.93], [5.942, 1.275, 8.252], [6.608, 3.147, 11.316], [10.173, 9.781, 5.657], [5.47, 10.501, 9.145], [8.738, 3.546, 5.497], [4.131, 0.363, 10.068], [0.667, 8.96, 8.222], [6.375, 10.332, 10.526], [1.138, 9.992, 12.295], [6.103, 2.178, 14.914], [6.956, 0.463, 17.196], [1.846, 4.178, 21.157], [8.843, 4.172, 21.163], [0.094, 0.037, 20.865], [0.099, 6.762, 22.258], [9.053, -0.035, 17.433], [2.602, 5.362, 15.842], [7.097, 5.287, 20.878], [0.123, 7.998, 18.594], [7.097, 0.038, 20.872], [5.348, 5.618, 22.689], [0.078, 2.758, 20.674], [3.595, 1.509, 22.258], [8.039, 8.995, 16.229], [1.844, 0.369, 22.675], [4.131, 6.202, 17.898], [5.342, 2.806, 22.642], [0.372, 0.912, 17.739], [1.854, 8.062, 22.621], [3.613, 8.011, 20.67], [0.09, 1.51, 22.257], [8.782, 3.658, 14.677], [3.604, 6.764, 22.258], [10.209, 8.839, 14.106], [8.849, 8.059, 22.635], [6.495, 4.44, 12.29], [1.85, 5.622, 22.681], [1.837, 2.808, 22.624], [5.349, 9.423, 21.154], [0.96, 5.299, 17.13], [8.845, 0.364, 22.683], [3.598, 0.038, 20.863], [5.354, 8.06, 22.633], [6.872, 2.327, 18.679], [5.983, 9.084, 17.081], [5.348, 4.173, 21.166], [9.768, 6.56, 17.393], [3.814, 2.947, 18.441], [1.728, 3.881, 18.794], [4.722, 5.989, 16.049], [5.34, 0.363, 22.681], [3.681, 8.963, 16.75], [0.056, 3.518, 16.73], [7.093, 1.51, 22.265], [5.103, 1.496, 18.69], [8.844, 9.423, 21.156], [9.867, 1.61, 13.275], [8.852, 5.616, 22.687], [3.603, 2.759, 20.677], [4.666, 7.325, 14.341], [3.601, 5.286, 20.873], [9.425, 7.657, 15.537], [7.166, 3.366, 17.001], [5.491, 3.979, 19.097], [6.191, 7.156, 16.716], [8.836, 2.807, 22.641], [7.091, 2.756, 20.68], [1.847, 9.427, 21.15], [0.147, 9.007, 16.812], [0.095, 5.284, 20.872], [1.956, -0.036, 16.945], [8.988, 9.159, 18.99], [-0.174, 2.72, 18.607], [8.893, 4.027, 19.079], [4.604, 3.816, 16.571], [6.212, 4.858, 15.01], [3.487, 7.892, 18.586], [5.233, 8.95, 18.925], [0.093, 8.009, 20.672], [7.101, 6.763, 22.264], [7.891, 5.024, 13.633], [7.103, 8.008, 20.675], [8.139, 8.648, 12.71], [8.89, 1.154, 15.675], [4.231, 9.027, 14.266], [8.149, 6.883, 14.171], [2.802, 9.232, 10.978], [8.714, 1.437, 18.798], [1.673, 6.69, 18.423], [5.401, 2.074, 11.656], [2.418, 8.811, 14.131], [1.675, 5.125, 14.272], [1.85, 9.265, 18.883], [7.084, 0.699, 15.205], [7.233, 5.676, 18.474], [4.935, 6.279, 12.274], [10.085, 2.505, 14.919], [2.913, 1.558, 17.278], [1.103, 3.492, 14.251], [5.605, 9.91, 15.203]]}, "run_times": ["melt and quench of 2 cells with the learned potential PET-MAD, 64 runs (162 atoms): 1,758 to 5,861 s each on 4 vCPUs (AMD EPYC, Intel Xeon).", "r²SCAN relaxation, 127 runs (162 atoms): 90 to 885 s each on 16 vCPUs (AMD EPYC, Intel Xeon).", "HSE06 single point, 4 runs (162 atoms): 445 to 780 s each on 16 vCPUs (AMD EPYC, Intel Xeon)."]}